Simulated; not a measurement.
{"formula": "C10H16Li4N2O10", "space_group": "P-1", "property": "effective masses", "method": {"name": "r²SCAN+rVV10 without spin–orbit coupling or phonons, as the bare bands' conductivity masses, averaged over each edge's carriers at 300 K", "program": "The DFT code and BoltzTraP2 26.3.1"}, "notes": ["A carrier's mass is the harmonic mean over directions.", "The distance to the next band is the least at one k-point, among the states within 0.1 eV of the edge.", "A density-of-states mass gives the effective density of states at 300 K, and can lie under the conductivity mass where a band isn't parabolic.", "Values are capped at 50 mₑ. A heavier mass is only rough, and the interpolation's noise can make it far too light.", "Coordinates of k are in the reciprocal axes of the conventional cell.", "The remaining notes are on the crystal's structure and ground state.", "The gap in r²SCAN+rVV10 is typically 20 to 30% too narrow, by our tests."], "caution": "Some of these results are doubtful; see the notes after them.", "structure": {"cell": {"a": 5.383, "b": 8.376, "c": 8.357, "alpha": 90.74, "beta": 92.82, "gamma": 111.86}, "sites": [["Li", "2i", 0.0876, 0.3043, 0.408], ["Li", "2i", 0.1112, 0.9143, 0.3583], ["C", "2i", 0.0388, 0.0968, 0.01], ["C", "2i", 0.0261, 0.4267, 0.736], ["C", "2i", 0.1561, 0.3676, 0.877], ["C", "2i", 0.3362, 0.0141, 0.7065], ["C", "2i", 0.379, 0.1716, 0.8142], ["O", "2i", 0.0522, 0.6709, 0.389], ["O", "2i", 0.0016, 0.5682, 0.7533], ["O", "2i", 0.1125, 0.9443, 0.6292], ["O", "2i", 0.4563, 0.3236, 0.4282], ["O", "2i", 0.4692, 0.0328, 0.3025], ["N", "2i", 0.1322, 0.1875, 0.8618], ["H", "2i", -0.0658, 0.6124, 0.014], ["H", "2i", 0.1346, 0.8744, 0.9577], ["H", "2i", 0.1932, 0.1468, 0.1088], ["H", "2i", 0.3661, 0.4571, 0.8886], ["H", "2i", 0.4866, 0.2817, 0.7425], ["H", "2i", 0.6164, 0.3759, 0.4978], ["H", "2i", 0.4847, 0.2243, 0.3794], ["H", "2i", 0.5146, 0.1733, 0.9178]], "relaxed_in": "r²SCAN+rVV10", "starting_structure": "a measured one from the Crystallography Open Database"}, "values": {"electron_mass_mₑ": 9.6, "electron_masses_by_direction_mₑ": {"along c": 3.5, "at 19° from a": "over 50", "at 19° from the normal to the ac plane": "over 50"}, "electron_density_of_states_mass_mₑ": 14, "effective_density_of_conduction_states_at_300_K_per_cm3": 1.3e+21, "conduction_bottom_at": "near k = (−0.19, 0.58, 0.49)", "distance_to_the_next_conduction_band_eV": 0.08, "hole_mass_mₑ": 16, "hole_masses_by_direction_mₑ": {"at 4° from the normal to the ac plane": 9.9, "at 15° from a": 19, "at 12° from c": 32}, "hole_density_of_states_mass_mₑ": 13, "effective_density_of_valence_states_at_300_K_per_cm3": 1.2e+21, "valence_top_at": "zone-boundary point k = (0.5, 0, 0)", "distance_to_the_next_valence_band_eV": 0.01}, "ground_state": {"method": "r²SCAN+rVV10", "program": "dft", "energy_above_hull_meV_per_atom": 122, "magnetic_order": "none"}, "notes_on_the_results": {"notes": ["Electrons, whose edge lies at a point near k = (−0.19, 0.58, 0.49): 3.51 mₑ along c, 58 at 19° from a and 110 at 19° from the normal to the ac plane, with a harmonic mean of 9.64. Their density-of-states mass, with all bands and valleys, is 14.2 mₑ. At the edge's own wavevector, the next band lies 0.25 eV higher. Among the states within 0.1 eV of the edge, that vertical distance falls to about 0.08 eV.", "The remaining notes are on the crystal's structure and ground state.", "The crystal's relaxation moved far from the starting structure.", "Its volume ends 8% smaller than in the measured structure from which it began."], "on_the_method": {"known_error": "We have no test on bands as narrow as its electrons' and holes', whose masses depend strongly on the functional, and whose real carriers often hop as small polarons."}}, "run_times": {"this_property": ["r²SCAN+rVV10 single point with band energies, 6 runs (42 atoms, 32 k-points): from 7 s (bands at 1 k-point) to 33 s (bands at 320 k-points) on 16 vCPUs (AMD EPYC), summing to 2.1 min.", "BoltzTraP2, band interpolation and Boltzmann transport (42 atoms, 6 bands, 374 irreducible k-points): 5 s on 4 vCPUs (Intel Xeon).", "Together these used 34 vCPU-minutes."]}}